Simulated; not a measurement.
{"material": "amorphous Al₅₂Hf₄₈ oxide", "family": "amorphous high-κ oxides", "design": {"base": "Hf", "second": "Al", "second_percent": 52, "third": null, "third_percent": 0, "fourth": null, "fourth_percent": 0, "nitrogen": 0}, "nominal_atomic_percent": {"Al": 18.98, "Hf": 17.52, "O": 63.5}, "method": "One cell of this glass, which learned potentials quenched from the melt and DFT then relaxed. One cell's values scatter about the glass's. Springs kept the hot anions from pairing. So fast a quench leaves more disorder than a real glass has, and the composition may really crystallise or unmix. VASP then calculated the cells in r²SCAN+rVV10 at one k-point, without spin. A cell counts as relaxed if no force is over 0.15 eV/Å. A learned potential proposes how the ions follow a strain or a field, and directions in which it slides are pinned. That can leave one cell's modulus a fifth too high. The moduli are Voigt's averages, an upper bound. Neighbours are counted within 1.32 times the cation's usual distance to its three nearest anions, and their means are over the cations. The mean bond length averages each kind of bond's median. The formation energy is from the elements' crystals and molecules, whose runs had their own cutoff and k-meshes, with no correction. The electrons' responses are plain r²SCAN's. The spectrum is of independent electrons on a finer mesh, with the empty bands raised by HSE06's shift. Tauc's line is fitted where α is 30,000 to 200,000 per cm, and no gap is given where it ends well below the cells' lowest transitions. The index is at 633 nm, from ε∞ in a finite field, with that spectrum's dispersion.", "check_against_measurements": {"summary": "Against measurements on dense films and bulk glasses of oxides and oxynitrides, this method's mean error, and its root-mean-square error in a change, were: density 1% low and 5% (45 cases); Young's modulus 18% low and 21% (29 cases); index 1% high and 3% (34 cases); dielectric constant κ 3% low and 37% (76 cases); Tauc gap 13% low and 23% (31 cases, and 1 with no value). Over amorphous materials of all sorts, they were 1% high and 2% for 50 bond lengths, and 1% high and 13% for 53 coordination numbers. No formation energy or thermal conductivity was compared.", "properties": {"density": {"bar": "met", "least_change_taken_as_resolved": "12%"}, "Young's modulus": {"bar": "missed, with an error in a change of 21% (23% among films), against a bar of 11% and 64% for predicting no change", "least_change_taken_as_resolved": "26%"}, "refractive index": {"bar": "missed, with an error in a change of 4.1% among films, against a bar of 3.5% and 19% for predicting no change", "least_change_taken_as_resolved": "7%"}, "dielectric constant κ": {"bar": "missed, with an error in a change of 37% (45% among films), against a bar of 15% and 90% for predicting no change", "least_change_taken_as_resolved": "57%"}, "Tauc gap": {"bar": "missed, with an error in a change of 23%, against a bar of 9% and 39% for predicting no change", "least_change_taken_as_resolved": "26%"}, "mean bond length": {"bar": "missed, with an error in a change of 2.7% among films, against a bar of 2% and 22% for predicting no change", "least_change_taken_as_resolved": "4%"}, "mean coordination number": {"bar": "missed, with an error in a change of 13% (15% among films), against a bar of 10% and 69% for predicting no change", "least_change_taken_as_resolved": "17%"}}}, "atoms_in_the_cell": {"Al": 20, "Hf": 18, "O": 66}, "density_g_per_cm3": 6.431, "youngs_modulus_gpa": 131.338, "mean_coordination": 5.263, "mean_bond_length_angstrom": 1.967, "formation_energy_ev_per_atom": -3.471, "static_dielectric_constant": 11.585, "refractive_index": 1.877, "tauc_gap_ev": 5.865, "bulk_modulus_gpa": 110.752, "shear_modulus_gpa": 50.423, "electronic_dielectric_constant": 3.442, "hse06_gap_between_levels_at_gamma_ev": 5.433, "failures": [], "structure_from_the_learned_potential": {"cubic_cell_side_angstrom": 10.762, "positions_angstrom": {"Al": [[7.416, 5.581, 3.749], [1.339, 2.892, 1.6], [6.085, 1.825, 9.431], [9.998, 6.797, 4.409], [6.385, 0.179, 2.477], [9.616, 8.417, 9.07], [2.524, 4.135, 8.293], [2.56, 6.175, 10.541], [1.867, 7.462, 5.757], [6.591, 3.007, 4.239], [8.359, 8.434, 1.017], [4.569, 2.613, 6.866], [1.788, 9.204, 9.682], [9.355, 3.096, 6.53], [10.654, 5.756, 0.796], [7.919, 4.089, 0.531], [8.562, 0.399, 8.148], [6.574, 7.877, 9.937], [1.298, 4.628, 5.753], [10.035, 9.033, 6.213]], "Hf": [[3.466, 9.366, 3.391], [10.203, 5.051, 8.684], [4.231, 7.357, 8.223], [0.79, 0.601, 4.231], [3.534, 0.68, 0.733], [5.695, 4.89, 9.471], [4.489, 5.269, 5.503], [0.431, 8.702, 1.637], [6.828, 8.425, 4.693], [0.535, 1.635, 9.214], [8.267, 0.667, 4.765], [2.44, 10.667, 6.778], [9.892, 3.378, 3.403], [5.65, 10.001, 7.281], [5.433, 6.633, 1.651], [7.602, 6.4, 7.115], [9.119, 1.03, 1.007], [2.703, 6.152, 2.868]], "O": [[7.199, 6.32, 9.082], [7.153, 10.22, 5.918], [6.688, 4.213, 3.054], [9.342, 4.865, 10.548], [5.059, 6.814, 10.179], [2.292, 9.914, 0.41], [2.166, 2.66, 9.097], [1.143, 4.921, 7.52], [8.786, 3.048, 1.655], [8.905, 7.691, 5.571], [5.001, 9.031, 4.593], [9.578, 6.926, 8.131], [8.182, 8.676, 9.978], [3.729, 9.11, 7.241], [3.88, 7.898, 2.052], [6.5, 1.359, 3.783], [9.394, 9.616, 7.753], [4.301, 0.88, 6.909], [0.35, 1.905, 0.463], [10.617, 7.973, 3.359], [9.588, 1.239, 3.197], [0.479, 4.462, 1.978], [6.591, 8.203, 0.939], [10.681, 3.578, 5.374], [6.828, 0.569, 8.405], [3.568, 5.493, 1.154], [0.203, 8.67, 10.117], [7.036, 7.128, 3.058], [2.703, 10.681, 4.783], [2.456, 7.761, 4.146], [6.678, 5.929, 5.312], [8.67, 4.657, 7.14], [6.378, 8.063, 6.764], [4.789, 0.945, 10.126], [3.244, 6.624, 6.508], [8.825, 1.397, 6.717], [7.204, 0.713, 1.04], [7.476, 9.848, 3.379], [2.568, 4.862, 4.494], [6.565, 5.219, 0.65], [2.629, 7.673, 9.424], [0.988, 2.38, 3.268], [1.436, 6.897, 1.271], [9.587, 7.172, 1.119], [5.276, 3.06, 8.396], [0.581, 6.278, 5.409], [0.954, 5.438, 10.091], [1.449, 10.108, 2.758], [9.172, 5.38, 3.761], [3.532, 5.225, 9.224], [9.345, 0.821, 9.682], [3.243, 3.772, 6.699], [1.567, 10.656, 8.678], [9.945, 10.261, 4.979], [7.023, 3.177, 10.076], [5.452, 5.668, 7.494], [5.528, 8.893, 8.956], [4.631, 5.961, 3.586], [8.303, 2.883, 4.85], [1.04, 8.842, 6.461], [2.946, 2.426, 1.293], [4.647, 10.688, 2.229], [0.998, 1.121, 6.209], [5.415, 3.356, 5.49], [9.466, 9.811, 1.392], [10.227, 3.015, 8.213]]}}, "structure_relaxed_by_dft": {"cubic_cell_side_angstrom": 10.748, "positions_angstrom": {"Al": [[7.408, 5.569, 3.743], [1.361, 2.902, 1.6], [6.081, 1.819, 9.417], [9.993, 6.785, 4.396], [6.373, 0.161, 2.452], [9.591, 8.404, 9.061], [2.519, 4.137, 8.291], [2.563, 6.177, 10.53], [1.865, 7.446, 5.757], [6.565, 2.999, 4.207], [8.343, 8.433, 1.041], [4.562, 2.612, 6.851], [1.781, 9.183, 9.668], [9.33, 3.089, 6.519], [10.642, 5.759, 0.788], [7.906, 4.086, 0.535], [8.549, 0.395, 8.133], [6.557, 7.876, 9.941], [1.3, 4.608, 5.751], [10.023, 9.024, 6.201]], "Hf": [[3.46, 9.354, 3.388], [10.184, 5.037, 8.67], [4.238, 7.341, 8.212], [0.793, 0.605, 4.236], [3.52, 0.677, 0.722], [5.683, 4.879, 9.465], [4.487, 5.261, 5.494], [0.446, 8.704, 1.623], [6.818, 8.401, 4.69], [0.534, 1.627, 9.2], [8.253, 0.664, 4.749], [2.447, 10.65, 6.778], [9.888, 3.378, 3.399], [5.64, 9.984, 7.264], [5.414, 6.619, 1.658], [7.592, 6.394, 7.114], [9.119, 1.036, 1.008], [2.681, 6.144, 2.869]], "O": [[7.175, 6.326, 9.079], [7.149, 10.193, 5.903], [6.658, 4.22, 3.036], [9.332, 4.86, 10.54], [5.046, 6.81, 10.177], [2.274, 9.886, 0.421], [2.16, 2.659, 9.091], [1.14, 4.921, 7.516], [8.778, 3.052, 1.661], [8.897, 7.686, 5.554], [4.993, 9.027, 4.599], [9.55, 6.916, 8.118], [8.168, 8.666, 9.984], [3.724, 9.092, 7.225], [3.857, 7.884, 2.046], [6.496, 1.349, 3.751], [9.369, 9.598, 7.74], [4.298, 0.881, 6.899], [0.361, 1.912, 0.467], [10.639, 7.952, 3.352], [9.588, 1.241, 3.195], [0.496, 4.477, 1.984], [6.571, 8.204, 0.955], [10.662, 3.563, 5.372], [6.819, 0.565, 8.386], [3.561, 5.481, 1.154], [0.196, 8.653, 10.102], [7.033, 7.112, 3.05], [2.692, 10.652, 4.789], [2.461, 7.751, 4.152], [6.669, 5.934, 5.299], [8.643, 4.643, 7.132], [6.377, 8.05, 6.759], [4.769, 0.94, 10.092], [3.247, 6.615, 6.499], [8.805, 1.39, 6.7], [7.203, 0.715, 1.028], [7.469, 9.819, 3.357], [2.562, 4.851, 4.49], [6.553, 5.214, 0.642], [2.627, 7.663, 9.41], [0.995, 2.382, 3.259], [1.441, 6.893, 1.253], [9.577, 7.168, 1.128], [5.275, 3.056, 8.38], [0.582, 6.258, 5.403], [0.957, 5.426, 10.074], [1.454, 10.106, 2.757], [9.162, 5.367, 3.756], [3.533, 5.224, 9.212], [9.336, 0.824, 9.667], [3.233, 3.77, 6.695], [1.566, 10.636, 8.675], [9.935, 10.249, 4.969], [7.019, 3.168, 10.066], [5.451, 5.654, 7.479], [5.522, 8.881, 8.937], [4.613, 5.963, 3.583], [8.275, 2.882, 4.833], [1.037, 8.827, 6.461], [2.971, 2.432, 1.302], [4.635, 10.663, 2.211], [0.997, 1.127, 6.222], [5.4, 3.348, 5.471], [9.468, 9.808, 1.397], [10.206, 3.009, 8.2]]}}, "run_times": ["melt and quench on the learned potential PET-MAD-S 1.6, 6 runs (96 to 104 atoms): 3,528 to 4,464 s each on 4 vCPUs (Intel Xeon).", "r²SCAN+rVV10 relaxation in VASP, 6 runs (96 to 104 atoms): 186 to 567 s each on 16 vCPUs (AMD EPYC, Intel Xeon).", "r²SCAN response to a field in VASP, 4 runs (96 to 104 atoms): 713 to 1,488 s each on 16 vCPUs (AMD EPYC, Intel Xeon).", "r²SCAN+rVV10 force constants in VASP, 4 runs (96 to 104 atoms): 436 to 509 s each on 16 vCPUs (Intel Xeon).", "r²SCAN+rVV10 elastic constants in VASP, 6 runs (96 to 104 atoms): 634 to 1,159 s each on 16 vCPUs (AMD EPYC, Intel Xeon).", "HSE06 levels in VASP, 4 runs (96 to 104 atoms): 112 to 188 s each on 16 vCPUs (AMD EPYC, Intel Xeon).", "r²SCAN optical spectrum in VASP, 4 runs (96 to 104 atoms): 431 to 825 s each on 16 vCPUs (AMD EPYC, Intel Xeon)."]}